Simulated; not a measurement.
{"formula": "Ag2AuF", "space_group": "P4/mmm", "property": "orbital make-up of the electronic states", "method": {"name": "r²SCAN, with Löwdin's projections of the states", "program": "our DFT code", "known_error": "In our tests on 61 crystals, our DFT code and VASP agreed within 0.05 eV on a centre and 1 point on a share nine times in ten, but another choice of orbitals often changes a share by 10 to 60% of itself, and typically moves a centre by 0.1 eV, or by 0.3 for an early metal's d and 0.7 for a metal's p."}, "notes": ["Our DFT code projects the states on free atoms' orbitals, made orthogonal by Löwdin's method, and our own script averages over energy, so counts and shares are approximate.", "A shell's centre is the mean energy of the middle 80% of its filled states, over all its element's atoms, and its marks are the means around their 10% and 90% points. Its count includes its share of the bonds, so a formally empty shell has one too.", "What a shell has below the lowest energy that is counted, as in the 2s bands of N, O and F, is left out, so its count can be short.", "Energies are from the Fermi level, and states are counted down to −12 eV. A shell may have gaps between its marks, so its centre is a mean and needn't be a level. Weight in a distant band can pull a mark far out, and the centre too.", "Densities of states are of both spins, and are converged to about 5%, except beside narrow peaks and in dips. Those at the Fermi level are averaged over about 0.1 eV, so beside a steep edge they take in its tail.", "These states are calculated without spin–orbit coupling, which would split Au 5d."], "caution": "Some of these results are doubtful; see the notes after them.", "structure": {"cell": {"a": 2.893, "c": 7.295}, "sites": [["Ag", "2g", 0, 0, 0.2818], ["Au", "1c", 0.5, 0.5, 0], ["F", "1d", 0.5, 0.5, 0.5]], "relaxed_in": "r²SCAN", "starting_structure": "a calculated one from the Alexandria database"}, "values": {"filled_shells": {"Ag 4d": {"electrons_per_atom": 9.9, "centre_eV": -3.87, "lower_mark_eV": -5.7, "upper_mark_eV": -2.5}, "Au 5d": {"electrons_per_atom": 9.8, "centre_eV": -4.2, "lower_mark_eV": -6.0, "upper_mark_eV": -2.4}, "F 2p": {"electrons_per_atom": 5.7, "centre_eV": -4.97, "lower_mark_eV": -6.5, "upper_mark_eV": -2.6}}, "states_at_the_fermi_level_per_eV_per_atom": 0.14, "mean_states_per_eV_per_atom_in_ranges_from_the_fermi_level": {"−1.5 to 0 eV": 0.15, "−0.3 to 0 eV": 0.15, "0 to 0.3 eV": 0.14, "0 to 1.5 eV": 0.16}, "shares_at_the_fermi_level_percent": {"Ag 4d": 12, "Au 5d": 10, "F 2p": 8, "the rest": 70}, "states_at_the_fermi_level_per_eV_per_atom_of_its_element": {"Ag 4d": 0.035, "Au 5d": 0.058, "F 2p": 0.046}}, "ground_state": {"method": "r²SCAN", "program": "our DFT code", "energy_above_hull_meV_per_atom": 2, "magnetic_order": "none"}, "notes_on_the_results": {"notes": ["Within 1.5 eV of the Fermi level the density of states, per eV and atom and averaged over about 0.1 eV, is highest (0.20) at +1.30 eV. Within 1.5 eV of the Fermi level it is lowest (0.13) at +0.65 eV.", "The rest of the states lies in shells that aren't named, such as most elements' outer s, or in no orbital, as between the atoms. At the Fermi level it is so large that the named shells are a poor description. Most metals' empty p shells aren't projected on, so their neighbours' counts and shares take in part of that weight."]}, "run_times": {"this_property": ["Our DFT code, r²SCAN single point with density of states (4 atoms, 720 k-points, 4,761-point k-mesh for the density of states): 18 s on 4 vCPUs (AMD EPYC)."]}}